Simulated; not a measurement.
{"formula": "Cu2ZnSiTe4", "space_group": "I-42m", "property": "lattice thermal conductivity", "of": {"temperature_K": 600}, "method": {"name": "the phonons' Boltzmann equation with three-phonon, four-phonon and isotope scattering, and wave-like tunnelling between branches, on forces from r²SCAN+rVV10", "program": "The DFT code, phono3py 4.13 and FourPhonon 1.3, with our own scripts for the force constants", "known_error": "In our test of r²SCAN near 300 K on 44 crystals that are bonded in three dimensions, it lay typically 13% above single crystals' measured values and 50% above polycrystals', and one in ten was off by a factor of 2."}, "notes": ["The crystal is taken as perfectly ordered, and any mixing of its elements on one kind of site, as in a solid solution, would usually lower the conductivity, and greatly if their masses differ widely.", "The conductivity is a mean over directions, for the perfect lattice as it is at 0 K, whether or not that survives to this temperature.", "The force constants were fitted to the forces in 140 randomly displaced supercells, with Born charges found by perturbation theory with r²SCAN.", "The strongest bonds set the cubic forces' share, which says little of a loosely held atom.", "The carriers' medians are weighted by the heat that each mode carries, and that of the free path needn't be the product of the other two. These medians follow whichever modes still carry the heat, so more scattering can raise them.", "Branches are counted from the lowest at each wavevector.", "The phonons' mesh has 1,210 wavevectors, and a listed mode's share of the heat is that of all its equivalent wavevectors together. The modes nearest Γ also stand for the longer waves that the mesh misses, so their shares, and those of the lowest frequencies, depend on the mesh. The four-phonon rates are sampled at random, so the lifetime and share of a mode that is scattered mostly that way can be far off.", "Tunnelling between branches is in the conductivity, and is left out of the shares of the heat and of the medians. Tunnelling isn't calculated again for any figure in grains, with one isotope or without four-phonon scattering.", "The grains' walls are taken to scatter every phonon.", "Wavevectors q are in the reciprocal axes of the conventional cell.", "The values leave out spin–orbit coupling.", "The remaining notes are on the crystal's structure and ground state.", "r²SCAN+rVV10 puts Cu's and Ag's filled d levels too high, so such a compound's gap is typically 0.6 to 1.1 eV too narrow, and can close.", "With spin–orbit coupling a gap in r²SCAN+rVV10 is usually too narrow, so it needn't be nearer the real one than the gap without."], "values": {"conductivity_W_per_m_K": 4.1, "conductivity_by_axis_W_per_m_K": {"a": 4.3, "b": 4.3, "c": 3.5}, "isotopically_pure_conductivity_W_per_m_K": 4.1, "conductivity_in_100_nm_grains_W_per_m_K": 2.4, "lattice_thermal_diffusivity_mm2_per_s": 2.6, "isochoric_heat_capacity_MJ_per_m3_K": 1.56, "heat_carriers": {"median_free_path_nm": 67, "median_speed_km_per_s": 2.1, "median_lifetime_ps": 32, "percent_of_heat_capacity_that_carries_half_the_heat": 0.88}, "frequency_below_which_heat_is_carried_cm-1": {"50%": 34, "90%": 77}, "percent_of_heat_by_frequency_cm-1": {"0 to 20": 23, "20 to 30": 16, "30 to 40": 21, "40 to 50": 14, "50 to 60": 6, "60 to 70": 5, "70 to 80": 5, "80 to 90": 2, "90 to 100": 3, "over 100": 5}, "percent_of_heat_by_branch": {"1": 30, "2": 26, "3": 23, "4": 2, "5": 3, "6": 5, "7 to 24": 13}, "modes_that_carry_the_most_heat": [{"branch": 3, "at": "q = (1/11, 0, 0)", "equivalent_wavevectors": 4, "frequency_cm-1": 19, "speed_km_per_s": 3.8, "lifetime_ps": 120, "percent_of_heat": 4.9}, {"branch": 3, "at": "q = (1/11, 0, 1/5)", "equivalent_wavevectors": 8, "frequency_cm-1": 31, "speed_km_per_s": 4.0, "lifetime_ps": 53, "percent_of_heat": 4.5}, {"branch": 1, "at": "q = (1/11, 0, 0)", "equivalent_wavevectors": 4, "frequency_cm-1": 12, "speed_km_per_s": 2.5, "lifetime_ps": 180, "percent_of_heat": 3.1}, {"branch": 2, "at": "q = (1/11, 0, 0)", "equivalent_wavevectors": 4, "frequency_cm-1": 13, "speed_km_per_s": 2.4, "lifetime_ps": 160, "percent_of_heat": 2.8}, {"branch": 3, "at": "q = (1/11, 1/11, 0)", "equivalent_wavevectors": 4, "frequency_cm-1": 30, "speed_km_per_s": 4.0, "lifetime_ps": 59, "percent_of_heat": 2.4}, {"branch": 1, "at": "q = (1/11, 0, 1/5)", "equivalent_wavevectors": 8, "frequency_cm-1": 13, "speed_km_per_s": 1.7, "lifetime_ps": 160, "percent_of_heat": 2.4}, {"branch": 3, "at": "q = (1/11, 1/11, 1/5)", "equivalent_wavevectors": 8, "frequency_cm-1": 39, "speed_km_per_s": 4.1, "lifetime_ps": 27, "percent_of_heat": 2.1}, {"branch": 2, "at": "q = (1/11, 0, 1/5)", "equivalent_wavevectors": 8, "frequency_cm-1": 19, "speed_km_per_s": 2.4, "lifetime_ps": 66, "percent_of_heat": 2.1}], "heat_capacity_weighted_anharmonic_linewidth_percent_of_frequency": 3.0, "that_linewidth_without_four_phonon_scattering_percent": 1.3, "cubic_forces_at_classical_thermal_displacements_percent_of_harmonic": 29, "four_phonon_percent_of_heat_carrying_phonons_scattering": 27, "tunnelling_percent_of_conductivity": 3}, "structure": {"cell": {"a": 5.948, "c": 11.838}, "sites": [["Cu", "4d", 0, 0.5, 0.25], ["Zn", "2a", 0, 0, 0], ["Si", "2b", 0, 0, 0.5], ["Te", "8i", 0.2423, 0.2423, 0.3703]], "relaxed_in": "r²SCAN+rVV10", "starting_structure": "a calculated one from the Materials Project"}, "ground_state": {"method": "r²SCAN+rVV10", "program": "dft", "energy_above_hull_meV_per_atom": 9, "magnetic_order": "none"}, "notes_on_the_results": {"notes": ["The conductivity would be 42% higher without four-phonon scattering, and 1% lower in the relaxation-time approximation.", "Our own correction for the longest sound waves, which phono3py's mesh samples poorly, gives 13% of the conductivity.", "A separate calculation of its harmonic spectrum, by frozen waves, found no imaginary mode at its own wavevectors."]}, "run_times": {"this_property": ["Drawing of randomly displaced supercells: 1 s on 4 vCPUs (Intel Xeon).", "r²SCAN+rVV10 single point, 116 runs: from 19 s (24 atoms, 18 k-points) to 77 s (40 atoms, 6 k-points) on 16 vCPUs, summing to 73 min.", "r²SCAN+rVV10 single point, 28 runs (24 atoms): from 43 s (9 k-points) to 2.2 min (12 k-points) on 4 vCPUs (AMD EPYC), summing to 35 min.", "r²SCAN DFPT permittivity and Born charges with their ground state (8 atoms, 200 k-points, 1,344-point k-mesh for the field's response in a reduced basis): 8.1 min on 16 vCPUs (AMD EPYC).", "phono3py and FourPhonon, phonon Boltzmann transport with three-phonon scattering and randomly sampled four-phonon processes, after a fit of force constants to given forces (8 atoms, 1,210 three-phonon q-points): 3.2 min on 16 vCPUs (AMD EPYC).", "Together these used 25 vCPU-hours."]}}